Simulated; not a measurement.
{"formula": "NbRu2Au", "space_group": "P4/mmm", "property": "Mössbauer parameters", "of": {"nucleus": "197Au"}, "method": {"name": "r²SCAN", "program": "dft", "known_error": "Those of linear gold(I) were 11 to 38% too small, and those of square-planar gold(III) up to 1.9 mm/s off, most of all where the measured one is near zero."}, "notes": ["Spin–orbit coupling is left out, which can move the gradients at and beside Au. In our tests it moved some heavy elements' by next to nothing, and Bi's in Bi₂Se₃ by over half.", "The line was fitted to shifts from −1.47 to +2.45 mm/s, so one outside that range may be further off."], "caution": "Some of these results are doubtful; see the notes after them.", "values": {"sites": {"Au": {"isomer_shift_mm_per_s": null, "quadrupole_splitting_mm_per_s": -0.03}}}, "structure": {"cell": {"a": 4.018, "c": 3.757}, "sites": [["Nb", "1a", 0, 0, 0], ["Ru", "2e", 0, 0.5, 0.5], ["Au", "1c", 0.5, 0.5, 0]], "relaxed_in": "r²SCAN", "starting_structure": "a calculated one from the Alexandria database"}, "ground_state": {"method": "r²SCAN", "program": "dft", "energy_above_hull_meV_per_atom": 53, "magnetic_order": "none"}, "notes_on_the_results": {"notes": ["The parameters are for atoms at rest. Velocities are for the γ ray of 77.3 keV. The splitting has the sign of eQVzz, for the ground level's tabulated quadrupole moment Q of +547 mb (Stone, IAEA, INDC(NDS)-0833, 2021).", "At Au the isomer shift comes out as +4.29 mm/s.", "At Au, a coarser mesh of k-points changes the quadrupole splitting by 0.01 mm/s.", "So its gradient, in 10²¹ V/m², isn't given as a value: Vzz = −0.31 along c and η = 0.", "By Löwdin's projections in the DFT code, Au's d orbitals hold 9.41 electrons, and dxy + dx²−y² − (dxz + dyz)/2 − dz² is −0.01, with z along the axis of Vzz. These counts move charge from anions to cations, so they compare only between sites with like neighbours, and to about 0.03 electron. A positive imbalance makes Vzz more positive, but uneven p orbitals, which aren't counted, often outweigh it.", "The isomer shift is against a source in Pt, from the density at the nucleus by a straight line that is fitted to the measured shifts of 12 sites. It misses those by nearly a fifth of their range, so the shift isn't given as a value."]}, "run_times": {"this_property": ["r²SCAN single point with electric field gradients (4 atoms, 16,000 k-points): 1.9 min on 4 vCPUs (Intel Xeon).", "r²SCAN single point with electric field gradients on a coarser k-mesh as a check (4 atoms, 6,000 k-points): 25 s on 4 vCPUs (Intel Xeon).", "r²SCAN single point (4 atoms, 3,528 k-points): 21 s on 4 vCPUs (AMD EPYC).", "Together these used 11 vCPU-minutes."]}}